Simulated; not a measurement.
{"formula": "Ca3Te2Se", "space_group": "P-3m1", "property": "Bader charges", "method": {"name": "r²SCAN+rVV10, with Bader's analysis of the density", "program": "our DFT code", "known_error": "In our tests on over 100 crystals, our DFT code's and VASP's mean charges of an element differed by 0.01 e in the median, and by about 0.3 e at most, in perchlorates, where our DFT code's match a calculation with all the electrons."}, "notes": ["A Bader charge is not an oxidation state: in a salt it's usually smaller, and in an alloy it also counts how the atoms share the space.", "Our own script averages the atoms' charges, and gives any maximum of the density on a bond between two like atoms of a non-metal or metalloid to those atoms.", "The values leave out spin–orbit coupling.", "The remaining notes are on the crystal's structure and ground state.", "The gap in r²SCAN+rVV10 is typically 20 to 30% too narrow, by our tests.", "With spin–orbit coupling a gap in r²SCAN+rVV10 is usually too narrow, so it needn't be nearer the real one than the gap without."], "structure": {"cell": {"a": 4.382, "c": 10.756}, "sites": [["Ca", "1a", 0, 0, 0], ["Ca", "2d", "1/3", "2/3", 0.3474], ["Te", "2d", "1/3", "2/3", 0.8266], ["Se", "1b", 0, 0, 0.5]], "relaxed_in": "r²SCAN+rVV10", "starting_structure": "a calculated one from the Open Quantum Materials Database"}, "values": {"mean_charges_e": {"Ca": 1.48, "Te": -1.46, "Se": -1.52}, "mean_basin_volumes_Å3": {"Ca": 14.4, "Te": 47.5, "Se": 40.5}}, "ground_state": {"method": "r²SCAN+rVV10", "program": "our DFT code", "energy_above_hull_meV_per_atom": 18, "magnetic_order": "none"}, "run_times": {"this_property": ["Our DFT code, r²SCAN+rVV10 single point with Bader charges (6 atoms, 243 k-points): 12 s on 4 vCPUs (AMD EPYC)."]}}